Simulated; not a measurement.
{"formula": "WMoSe4", "space_group": "P-3m1", "property": "band gap", "method": {"name": "HSE06, without phonons or spin–orbit coupling, but for the values that name the coupling", "program": "dft", "known_error": "In our tests on 150 semiconductors to which it gave 1 to 4 eV, HSE06 missed the measured gap by 0.3 eV on average, and was up to about 1 eV too narrow in ionic ones."}, "notes": ["HSE06's band edges were sought on its k-mesh, at points where the ground state's bands lie at or near their edges, and where its own levels pointed to a narrower gap. So a place that symmetry doesn't fix is usually taken from those bands, and is only rough.", "The change that spin–orbit coupling makes to the gap is from HSE06 made self-consistent with it.", "In our tests on 16 gaps under 4 eV, HSE06 with the coupling was 0.2 eV narrower than measured on average, and it can be 1 eV narrower in an ionic crystal.", "Coordinates of k are in the reciprocal axes of the conventional cell."], "structure": {"cell": {"a": 3.303, "c": 26.241}, "sites": [["W", "2d", "1/3", "2/3", 0.1252], ["Mo", "2d", "1/3", "2/3", 0.6247], ["Se", "2d", "1/3", "2/3", 0.3121], ["Se", "2d", "1/3", "2/3", 0.4384], ["Se", "2d", "1/3", "2/3", 0.8113], ["Se", "2d", "1/3", "2/3", 0.9382]], "relaxed_in": "r²SCAN+rVV10", "starting_structure": "a calculated one from the Alexandria database"}, "values": {"band_gap_eV": 1.38, "gap_type": "indirect", "valence_top_at": "Γ", "conduction_bottom_at": "near k = (0.19, 0.19, 0)", "least_direct_gap_eV": 1.65, "least_direct_gap_at": "K", "band_gap_with_spin_orbit_eV": 1.31, "least_direct_gap_with_spin_orbit_eV": 1.38}, "measured": ["Measured on Mo0.5W0.5Se2 (monolayer, P63/mmc): optical gap 1.65 eV (monolayer, 12 K, photoluminescence).", "Measured on Mo0.5W0.5Se2 (monolayer, P63/mmc): optical gap 1.63 eV (monolayer, 12 K, photoluminescence).", "Measured on MoWSe4 (alloy, P63/mmc): smallest direct gap 1.56 eV (optical absorption at room temperature).", "Measured on MoWSe4 (alloy, P63/mmc): smallest direct gap 1.6 eV (80 K, reflectance)."], "ground_state": {"method": "r²SCAN+rVV10", "program": "dft", "energy_above_hull_meV_per_atom": 1, "band_gap_eV": 0.99, "band_gap_with_spin_orbit_eV": 0.95, "magnetic_order": "none"}, "run_times": {"this_property": ["HSE06 single point with band energies, 2 runs (12 atoms): 19 s (25 k-points, bands at 2 k-points) and 37 s (64 k-points, bands at 4 k-points) on 16 vCPUs (AMD EPYC).", "HSE06+SOC single point with band energies (12 atoms, 25 k-points, bands at 2 k-points): 89 s on 32 vCPUs (AMD EPYC).", "Together these used 62 vCPU-minutes."]}}